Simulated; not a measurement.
{"series": "Ru(acac)3* → Ru(acac)2* + acac* (acac is acetylacetonate, C5H7O2) on RuAl(100)", "what_changes": "the layer that covers the face", "about": "These values are gathered from the members' own records, and the series may have further members that aren't given here. A pair of members is compared in the methods that have both. The methods disagree on it if two put it in opposite orders, each by more than any stated margin, and it's otherwise too close to tell if one is within that margin. Signs are counted likewise. A percentage is null where the mean size is within the margin. Agreement between methods doesn't show that they're right.", "quantities": [{"quantity": "the top above the free molecule, in eV", "methods_and_checks": ["Plane-wave PAW DFT. rev-vdW-DF2 made the structures and vibrations, from starts that learned potentials proposed, and r²SCAN+rVV10, optB88-vdW and RPBE are single points on those structures. optB88-vdW is close kin to rev-vdW-DF2, so their agreement shows little. RPBE has no dispersion, so it binds large fragments too weakly, to the slab and to each other. A star marks what is adsorbed. Energies are electronic, with no zero-point energy unless they say so. PET-MAD ran with D3 dispersion. A covered cell keeps its whole layer, and no barrier to getting through that is counted. Against 15 barriers of small molecules on Ru, Rh, Ir and NiAl, derived from measurements (three are those of functionals that match molecular beams, one of them RPBE), the mean absolute error was 0.41 eV (46% of the mean size) in rev-vdW-DF2, 0.50 (55%) in r²SCAN+rVV10, 0.35 (39%) in optB88-vdW and 0.16 (18%) in RPBE. On average rev-vdW-DF2 put the 7 from the gas 0.56 eV (77%) too low, the 5 splittings on the surface 0.29 eV (31%) too low and the 3 recombinations 0.28 eV (22%) too high. In rev-vdW-DF2, 29 differences between them of over 0.2 eV (0.87 on average) were 58% off, and 86% had the right sign. So rev-vdW-DF2 missed our pass mark (0.2 eV and 25%, with differences under 50% off and 85% right in sign). RPBE met it. Trends between faces are barely tested. No measured case had a halogen, a precursor or a large ligand, or was on Mo or a silicide. That check is of clean faces. Among spectators only two values were checked, water's binding among O on Ru and CO's barrier to burning among O on Rh (with 0.44 of a layer, against the measured 0.5), and the mean absolute error was 0.18 eV (20% of the mean size) in rev-vdW-DF2, 0.33 (37%) in r²SCAN+rVV10, 0.18 (21%) in optB88-vdW and 0.27 (30%) in RPBE. These are too few for a pass."], "members": [{"member": "CH3*, 4 in the cell, or 2.5 a nm²", "note": "The reactants are still whole on both sides of this saddle, so it only changes how they're bound. Its own record lists doubts.", "rev-vdW-DF2": -3.5, "r²SCAN+rVV10": -3.45, "optB88-vdW": -3.95, "RPBE": -0.41}, {"member": "H*, 18 in the cell, or 11.2 a nm²", "note": "Its own record lists doubts.", "rev-vdW-DF2": -4.37, "r²SCAN+rVV10": -4.3, "optB88-vdW": -4.82, "RPBE": -1.9}, {"member": "Al*, 24 in the cell, or 14.9 a nm²", "note": "Its own record lists doubts.", "rev-vdW-DF2": -3.54, "r²SCAN+rVV10": -3.72, "optB88-vdW": -3.92, "RPBE": -0.68}, {"member": "Ru*, 36 in the cell, or 22.3 a nm²", "note": "On the lowest proposed path DFT couldn't converge this step's saddle, so the barrier is only an estimate, which may be too high or too low. Its own record lists doubts.", "rev-vdW-DF2": -6.81, "r²SCAN+rVV10": -6.99, "optB88-vdW": -6.76, "RPBE": -3.03}], "agreement": {"margin": 0.05, "all methods but RPBE": {"on_each_member's_sign": {"agree": 4, "disagree": 0}, "on_each_pair's_order": {"agree": 5, "disagree": 0, "too_close_to_tell": 1}}, "all methods": {"on_each_member's_sign": {"agree": 4, "disagree": 0}, "on_each_pair's_order": {"agree": 5, "disagree": 0, "too_close_to_tell": 1}}, "r²SCAN+rVV10 against rev-vdW-DF2": {"on_each_member's_sign": {"agree": 4, "disagree": 0}, "on_each_pair's_order": {"agree": 5, "disagree": 0, "too_close_to_tell": 1}, "mean_difference": -0.06, "mean_absolute_difference_as_percent_of_the_mean_size": 2.6, "mean_absolute_difference_in_changes_between_members_as_percent_of_their_mean_size": 9.1}, "optB88-vdW against rev-vdW-DF2": {"on_each_member's_sign": {"agree": 4, "disagree": 0}, "on_each_pair's_order": {"agree": 5, "disagree": 0, "too_close_to_tell": 1}, "mean_difference": -0.308, "mean_absolute_difference_as_percent_of_the_mean_size": 7.3, "mean_absolute_difference_in_changes_between_members_as_percent_of_their_mean_size": 14.6}, "RPBE against rev-vdW-DF2": {"on_each_member's_sign": {"agree": 4, "disagree": 0}, "on_each_pair's_order": {"agree": 5, "disagree": 0, "too_close_to_tell": 1}, "mean_difference": 3.05, "mean_absolute_difference_as_percent_of_the_mean_size": 67.0, "mean_absolute_difference_in_changes_between_members_as_percent_of_their_mean_size": 38.7}}}]}